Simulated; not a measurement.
{"formula": "Rb2AgRuBr6", "space_group": "C2/m", "property": "Bader charges", "method": {"name": "r²SCAN+rVV10, with Bader's analysis of the density", "program": "our DFT code", "known_error": "In our tests on over 100 crystals, our DFT code's and VASP's mean charges of an element differed by 0.01 e in the median, and by about 0.3 e at most, in perchlorates, where our DFT code's match a calculation with all the electrons."}, "notes": ["A Bader charge is not an oxidation state: in a salt it's usually smaller, and in an alloy it also counts how the atoms share the space.", "Our own script averages the atoms' charges, and gives any maximum of the density on a bond between two like atoms of a non-metal or metalloid to those atoms.", "The remaining notes are on the crystal's structure and ground state.", "Without a U, the gap in r²SCAN+rVV10 of a compound with moments on an open d shell can be several times too narrow.", "r²SCAN+rVV10 can choose the wrong magnetic order, or give one to a crystal that really has none."], "caution": "The crystal's structure or ground state is in some doubt; see the notes after the results.", "values": {"mean_charges_e": {"Rb": 0.86, "Ag": 0.51, "Ru": 0.93, "Br": -0.53}, "mean_basin_volumes_Å3": {"Rb": 28.7, "Ag": 20.1, "Ru": 14.7, "Br": 34.8}}, "structure": {"cell": {"a": 12.349, "b": 7.297, "c": 6.864, "beta": 100.72}, "sites": [["Rb", "4i", 0.3312, 0, 0.255], ["Ag", "2a", 0, 0, 0], ["Ru", "2c", 0, 0, 0.5], ["Br", "4i", 0.1673, 0, 0.7806], ["Br", "8j", 0.0864, 0.2445, 0.3175]], "relaxed_in": "r²SCAN+rVV10", "starting_structure": "a calculated one, made by putting other elements into a structure from the Materials Project or the Crystallography Open Database and relaxing it with the learned potential PET-OMat"}, "ground_state": {"method": "r²SCAN+rVV10", "program": "our DFT code", "energy_above_hull_meV_per_atom": 23, "magnetic_order": "antiferromagnetic"}, "notes_on_the_results": {"notes": ["The remaining notes are on the crystal's structure and ground state.", "The crystal's relaxation began in space group P-3m1 with 10 atoms in the primitive cell, and didn't keep that symmetry.", "The ground state leaves out spin–orbit coupling, which is strong on Ru, and can change or remove the moments, and with them the order and any gap."]}, "run_times": {"this_property": ["Our DFT code, r²SCAN+rVV10 single point with Bader charges (20 atoms, 72 k-points, spin-polarised): 2.1 min on 16 vCPUs (Intel Xeon)."]}}